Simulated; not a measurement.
{"formula": "Sr5Ga2", "space_group": "C2/c", "property": "magnetic ground state among collinear orders", "method": {"name": "r²SCAN", "program": "dft", "known_error": "On metals with no moment on V to Ni or in an f shell in our tests, it told rightly whether a magnet has a net moment or is an antiferromagnet in 4 of 7, gave moments to 7 of 18 that have no magnetic order, and made weak magnets' moments several times too large. Its competing phases and elements may have used any of our builds. Put on one zero, their energies agreed within 0.13 meV per atom in nine of ten, but about one magnetic run in fifty ended in another state."}, "notes": ["The moments are spins alone, and a site's is that within a sphere whose radius is about 0.4 of its atom's shortest bond.", "The polarisation is averaged over about 0.1 eV, and is negative since it favours the spin of the negative moments."], "caution": "Some of these results are doubtful; see the notes after them.", "structure": {"cell": {"a": 18.351, "b": 7.512, "c": 8.342, "beta": 98.73}, "sites": [["Sr", "4e", 0, 0.069, 0.25], ["Sr", "8f", 0.0874, 0.385, 0.9233], ["Sr", "8f", 0.2182, 0.0728, 0.3203], ["Ga", "8f", 0.1096, 0.2161, 0.5743]], "relaxed_in": "r²SCAN", "starting_structure": "a calculated one from the Alexandria database"}, "values": {"magnetic_order": "ferrimagnetic", "kind_of_order_is_decided_in_this_method": true, "net_moment_μB_per_formula_unit": 0.02, "magnetisation_T": 0.001, "site_moments_μB": {"Ga": 0.22}, "spin_polarisation_at_fermi_level_percent": -94, "list_of_orders": [{"order": "parallel spins on Ga", "energy_meV_per_magnetic_atom": 0}, {"order": "spins opposed in all of the Ga–Ga pairs at 5.17 Å and none at 5.50 Å", "energy_meV_per_magnetic_atom": 17.7}, {"order": "parallel spins", "energy_meV_per_magnetic_atom": 18.9}, {"order": "spins opposed in none of the Ga–Ga pairs at 5.17 Å and all at 5.50 Å", "energy_meV_per_magnetic_atom": 24}]}, "ground_state": {"method": "r²SCAN", "program": "dft", "energy_above_hull_meV_per_atom": 13}, "notes_on_the_results": {"notes": ["By their coarse meshes of k-points, the list's energies can be several meV off.", "Learned potentials relaxed some other structures of this formula and put them higher, and DFT didn't calculate them, so one may still be lower.", "The sites' moments are largely cancelled by an opposed spin that is spread over the other atoms and between them. DFT often gives a metal weak moments that the real one lacks, so this one's may not be real.", "This is the lowest state found from ten collinear starts. The list's distances and energies, per Ga, are from rougher runs with fewer k-points, on the structure relaxed from parallel spins. With the two compared states relaxed and with the full k-points, the best other state whose large spins aren't parallel lies 15.1 meV per Ga higher. The list leaves out further states, from +29 up."]}}